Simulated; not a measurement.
{"formula": "LaSn", "space_group": "Cmcm", "property": "plasma frequency and Fermi velocity", "method": {"name": "r²SCAN", "program": "The DFT code and BoltzTraP2 26.3.1", "known_error": "In our tests on 28 metals, its plasma frequencies missed the measured ones by 13% in the median and were mostly too high, most of all in the magnets Fe and FeSn, at 1.7 and 2.6 times the measured."}, "notes": ["BoltzTraP2 interpolated the bands from 198 irreducible k-points. The sums over the Fermi surface are at 300 K, without spin–orbit coupling. The plasma frequency is Drude's, unscreened. All electrons are taken to have one mean free path λ, which isn't calculated. Correlations that make electrons heavier are left out.", "These are the figures of the magnetic order that is given, and can change much with that order.", "The remaining notes are on the crystal's structure and ground state.", "A crystal with this formula and space group has been made, but this one began from another, predicted structure, and needn't have the same arrangement of atoms."], "structure": {"cell": {"a": 4.825, "b": 14.626, "c": 7.297}, "sites": [["La", "4c", 0, 0.0453, 0.25], ["La", "4c", 0, 0.7762, 0.25], ["Sn", "8f", 0, 0.3967, 0.0448]], "relaxed_in": "r²SCAN", "starting_structure": "a calculated one from the Alexandria database"}, "values": {"plasma_frequency_eV": 2.51, "rms_fermi_velocity_1e5_m_per_s": 3.76, "resistivity_times_mean_free_path_1e-16_ohm_m2": 30.6, "lowest_plasma_frequency_eV": 1.99, "highest_plasma_frequency_eV": 3.18, "resistivity_times_mean_free_path_along_best_axis_1e-16_ohm_m2": 20.3, "resistivity_times_mean_free_path_along_worst_axis_1e-16_ohm_m2": 41.0}, "ground_state": {"method": "r²SCAN", "program": "dft", "energy_above_hull_meV_per_atom": 0, "magnetic_order": "antiferromagnetic"}, "notes_on_the_results": {"notes": ["The plasma frequency is 3.18 eV along c, 2.19 along b and 1.99 along a, with a root mean square of 2.51. On their own k-mesh, these sums have 0.55 states per eV and atom at the Fermi level.", "The resistivity times λ is 20.3 × 10⁻¹⁶ Ω m² along c, 40.8 along b and 41.0 along a, with a harmonic mean of 30.6.", "The remaining notes are on the crystal's structure and ground state.", "Each spin is spread over several atoms or lies between them. The spin density's absolute value adds up to 0.16 μB per formula unit, and the moments within atomic spheres, without their signs, to 0.05. The state that counts as parallel spins has a net moment of 0.11 μB per formula unit. DFT often gives a metal weak moments that the real one lacks, so this one's may not be real."]}, "run_times": {"this_property": ["r²SCAN single point with band energies, 2 runs (16 atoms, 180 k-points, spin-polarised): 4.7 min (bands at 42 k-points) and 9.2 min (bands at 88 k-points) on 4 vCPUs (Intel Xeon).", "r²SCAN single point with band energies, 3 runs (16 atoms, 180 k-points, spin-polarised): from 72 s (bands at 198 k-points) to 15 min (bands at 320 k-points) on 16 vCPUs (Intel Xeon), summing to 23 min.", "BoltzTraP2, band interpolation and Boltzmann transport, 3 runs (16 atoms, 16 bands): from 3 s (88 irreducible k-points) to 4 s (198 irreducible k-points) on 4 vCPUs (AMD EPYC), summing to 11 s.", "Together these used 7.0 vCPU-hours."]}}